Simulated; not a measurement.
{"formula": "Ti5MoGa2", "space_group": "P-4m2", "property": "magnetic ground state among collinear orders", "method": {"name": "r²SCAN", "program": "dft", "known_error": "On metals with no moment on V to Ni or in an f shell in our tests, it told rightly whether a magnet has a net moment or is an antiferromagnet in 4 of 7, gave moments to 7 of 18 that have no magnetic order, and made weak magnets' moments several times too large. Its competing phases and elements may have used any of our builds. Put on one zero, their energies agreed within 0.13 meV per atom in nine of ten, but about one magnetic run in fifty ended in another state."}, "notes": ["The moments are spins alone, and a site's is that within a sphere whose radius is about 0.4 of its atom's shortest bond.", "A label such as Ti1 counts that element's sites, in the structure's order.", "The polarisation is averaged over about 0.1 eV."], "caution": "Some of these results are doubtful; see the notes after them.", "values": {"magnetic_order": "ferromagnetic", "kind_of_order_is_decided_in_this_method": true, "net_moment_μB_per_formula_unit": 2.16, "magnetisation_T": 0.2, "site_moments_μB": {"Ti1": 0.38, "Ti2": 0.28, "Mo": -0.05}, "spin_polarisation_at_fermi_level_percent": 18, "list_of_orders": [{"order": "parallel spins", "energy_meV_per_magnetic_atom": 0}, {"order": "spins opposed in none of the Ti2–Ti2 pairs at 2.52 Å, all at 3.00 Å, none at 3.15 Å and none of the Ti1–Ti1 pairs at 5.04 Å", "energy_meV_per_magnetic_atom": 7.6}, {"order": "spins opposed in half of the Ti2–Ti2 pairs at 2.52 Å, none at 3.00 Å and none at 3.15 Å (0.4 μB on only 4/5 of the Ti)", "energy_meV_per_magnetic_atom": 11.3}]}, "structure": {"cell": {"a": 5.043, "c": 5.004}, "sites": [["Ti", "1a", 0, 0, 0], ["Ti", "4k", 0.2495, 0.5, 0.2591], ["Mo", "1d", 0, 0, 0.5], ["Ga", "2g", 0, 0.5, 0.7502]], "relaxed_in": "r²SCAN", "starting_structure": "a calculated one from the Open Quantum Materials Database"}, "ground_state": {"method": "r²SCAN", "program": "dft", "energy_above_hull_meV_per_atom": 58}, "notes_on_the_results": {"notes": ["By their coarse meshes of k-points, the list's energies can be several meV off.", "DFT often gives a metal weak moments that the real one lacks, so this one's may not be real.", "This is the lowest state found from 13 collinear starts. The list's distances and energies, per Ti, are from rougher runs with fewer k-points, on the structure relaxed from parallel spins. With the two compared states relaxed and with the full k-points, the best other state lies 7.2 meV per Ti higher. The list leaves out further states, from +12.4 up."]}}